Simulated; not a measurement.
{"formula": "LaPt4Zn6", "space_group": "P-6m2", "property": "Bader charges", "method": {"name": "r²SCAN, with Bader's analysis of the density", "program": "our DFT code", "known_error": "In our tests on over 100 crystals, our DFT code's and VASP's mean charges of an element differed by 0.01 e in the median, and by about 0.3 e at most, in perchlorates, where our DFT code's match a calculation with all the electrons."}, "notes": ["Sites are numbered by element in the order of the structure's list, and are given only where an element's atoms differ by 0.05 e or more.", "A Bader charge is not an oxidation state: in a salt it's usually smaller, and in an alloy it also counts how the atoms share the space.", "Our own script averages the atoms' charges, and gives any maximum of the density on a bond between two like atoms of a non-metal or metalloid to those atoms.", "Electrons between the atoms, as in an electride, count as an atom's unless the density has a maximum there.", "The values leave out spin–orbit coupling."], "structure": {"cell": {"a": 7.284, "c": 4.051}, "sites": [["La", "1a", 0, 0, 0], ["Pt", "1c", "1/3", "2/3", 0], ["Pt", "3k", 0.7997, 0.2003, 0.5], ["Zn", "3j", 0.5355, 0.4645, 0], ["Zn", "3k", 0.2039, 0.7961, 0.5]], "relaxed_in": "r²SCAN", "starting_structure": "a calculated one from the Alexandria database"}, "values": {"mean_charges_e": {"La": 1.7, "Pt": -1.11, "Zn": 0.46}, "charges_of_unlike_sites_e": {"Pt1": -1.2, "Pt2": -1.08, "Zn1": 0.51, "Zn2": 0.41}, "mean_basin_volumes_Å3": {"La": 21.1, "Pt": 22.3, "Zn": 12.6}}, "ground_state": {"method": "r²SCAN", "program": "our DFT code", "energy_above_hull_meV_per_atom": 24, "magnetic_order": "none"}, "run_times": {"this_property": ["Our DFT code, r²SCAN single point with Bader charges (11 atoms, 588 k-points): 37 s on 4 vCPUs (AMD EPYC)."]}}